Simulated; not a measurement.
{"formula": "Ca2ScSe3", "space_group": "Fddd", "property": "relaxed structure and formation energy", "method": {"name": "r²SCAN", "program": "dft", "known_error": "On compounds other than oxides and halides in our tests, it missed measured formation enthalpies by 0.06 eV per atom and volumes by 1.6% on average. Its competing phases and elements may have used any of our builds. Put on one zero, their energies agreed within 0.13 meV per atom in nine of ten, but about one magnetic run in fifty ended in another state."}, "notes": ["A learned potential took the relaxation's first steps, and DFT finished it. No distortion of lower symmetry was looked for, except any that an order of spins or orbitals brings, so the crystal may be unstable against one.", "The hull is built from a list of measured and predicted phases of these elements, in the same method. Most of those were relaxed by a learned potential and then loosely by DFT, which in a few left the potential's cell as it was.", "In our tests the cohesive energies of 22 transition metals missed by 0.4 eV per atom on average, and a compound carries its elements' errors in proportion.", "The states at the Fermi level are averaged over about 0.1 eV.", "A label such as Ca1 counts that element's sites, in the structure's order.", "The formation energy is relative to fcc Ca, hcp Sc (ferromagnetic in r²SCAN, unlike the real metal; the moments lower that metal by about 40 meV per Sc atom) and trigonal Se.", "Our list of phases has no other structure of this formula, so none was compared."], "values": {"formation_energy_eV_per_atom": -2.106, "energy_above_hull_meV_per_atom": 55, "cohesive_energy_eV_per_atom": 4.74, "band_gap_eV": 0.0, "states_at_fermi_level_per_eV_per_atom": 0.44, "unenhanced_sommerfeld_coefficient_mJ_per_K2_per_mol_of_atoms": 1.03, "density_g_per_cm3": 4.21, "volume_Å3_per_atom": 23.77, "magnetic_order": "none", "dimensions_of_bonding": 3, "is_polar": false, "nearest_neighbours_Å": {"Sc–Se": 2.78, "Ca–Se": 2.88}, "neighbours": {"Ca1": "6 Se (2 at 2.89, 2 at 2.94 and 2 at 2.96 Å) [CaSe₆ octahedron, angles 86 to 94°]", "Ca2": "6 Se (2 at 2.88, 2 at 2.91 and 2 at 2.94 Å) [CaSe₆ octahedron, angles 86 to 94°]", "Sc": "6 Se (2 at 2.78, 2 at 2.79 and 2 at 2.80 Å) [ScSe₆ octahedron]", "Se1": "2 Sc at 2.79 Å and 4 Ca (2 at 2.88 and 2 at 2.94 Å)", "Se2": "2 Sc at 2.78 and 2.80 Å and 4 Ca at 2.89 to 2.96 Å"}, "shortest_distances_of_other_pairs_Å": {"Ca–Ca": 3.99}, "lowest_mixture_of_other_formulas": [{"formula": "CaSe", "space_group": "Fm-3m", "share_of_atoms": 0.667, "formation_energy_eV_per_atom": -2.324, "structure_is_from": "the Materials Project"}, {"formula": "ScSe", "space_group": "P6_3/mmc", "share_of_atoms": 0.333, "formation_energy_eV_per_atom": -1.836, "structure_is_by_analogy": true}], "energy_above_that_mixture_meV_per_atom": 55}, "structure": {"origin_choice": 2, "cell": {"a": 8.15, "b": 11.516, "c": 24.318}, "sites": [["Ca", "16g", 0.125, 0.125, 0.0429], ["Ca", "16g", 0.125, 0.125, 0.3734], ["Sc", "16g", 0.125, 0.125, 0.5414], ["Se", "16e", 0.3899, 0.125, 0.125], ["Se", "32h", 0.1176, 0.3684, 0.711]], "relaxed_in": "r²SCAN", "before_relaxation": {"source": "a calculated one from the Alexandria database", "space_group": "Fddd", "origin_choice": 2, "cell": {"a": 8.184, "b": 11.554, "c": 24.422}, "sites": [["Ca", "16g", 0.125, 0.125, 0.043], ["Ca", "16g", 0.125, 0.125, 0.3734], ["Sc", "16g", 0.125, 0.125, 0.5418], ["Se", "16e", 0.3901, 0.125, 0.125], ["Se", "32h", 0.1173, 0.3679, 0.711]]}}, "notes_on_the_results": {"notes": ["Through its 6 Se, Ca1 shares edges with 8 Ca and 4 Sc, and corners with 2 Ca (Ca–Se–Ca 175°) and 4 Sc. Through its 6 Se, Ca2 shares edges with 7 Ca and 5 Sc, and corners with 4 Ca (Ca–Se–Ca 175°) and 2 Sc. Through its 6 Se, Sc shares edges with 9 Ca and 3 Sc, and corners with 6 Ca.", "The ScSe in the mixture lies 33 meV per atom below a measured form, which is in space group Fm-3m (COD 1537916).", "No lower state came from starting with parallel or opposed spins. The first, coarse run had moments, which died in the relaxation."]}, "run_times": {"relaxation_and_ground_state": ["The learned potential PET-MAD, first guess at the structure, which DFT may not use (24 atoms): 10 s on 4 vCPUs (Intel Xeon).", "r²SCAN single point (24 atoms, 25 k-points, spin-polarised): 47 s on 4 vCPUs (Intel Xeon).", "r²SCAN single point, 11 runs: from 11 s (24 atoms, 75 k-points, light settings) to 1.8 min (24 atoms, 75 k-points, spin-polarised, light settings) on 16 vCPUs (Intel Xeon), summing to 7.4 min.", "r²SCAN relaxation, 2 runs (24 atoms, 96 k-points, spin-polarised): 71 s (5 steps) and 84 s (4 steps) on 16 vCPUs (Intel Xeon).", "r²SCAN single point with band energies (24 atoms, 96 k-points, bands at 77 k-points): 47 s on 16 vCPUs (Intel Xeon).", "Together these used 2.9 vCPU-hours."]}}